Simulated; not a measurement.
{"formula": "RbCO2N5", "space_group": "Cc", "property": "Raman spectrum", "method": {"name": "harmonic modes at Γ, from force constants, Born charges and Raman tensors by perturbation theory in r²SCAN, with Placzek's formula for a powder's areas at 532 nm and 300 K, off resonance", "program": "The DFT code, with our own scripts for the modes, their symmetries and their areas", "known_error": "In our tests on 40 insulators, half of 110 measured Raman lines were met within 1.4%, and nine in ten within 7%; the line of largest area was the one that is measured strongest in 8 of 10 crystals (whose spectra we took from memory), and no efficiency was set against a measured one."}, "notes": ["Strongest means of largest area. Widths aren't calculated, and a narrow line may stand taller.", "Only a few kinds of bond are examined in naming a mode's motion, so it may also stretch others.", "Stability away from Γ wasn't calculated.", "The remaining notes are on the crystal's structure and ground state.", "The gap in r²SCAN is typically 20 to 30% too narrow, by our tests."], "caution": "Some of these results are doubtful; see the notes after them.", "structure": {"cell": {"a": 12.038, "b": 5.159, "c": 8.805, "beta": 93.95}, "sites": [["Rb", "4a", 0, 0.0562, 0], ["C", "4a", 0.2489, 0.263, 0.7807], ["O", "4a", 0.2253, 0.0967, 0.4252], ["O", "4a", 0.3926, 0.0491, 0.9061], ["N", "4a", 0.1396, 0.4981, 0.1514], ["N", "4a", 0.1413, 0.2935, 0.7396], ["N", "4a", 0.2429, 0.4096, 0.1416], ["N", "4a", 0.2911, 0.0585, 0.8769], ["N", "4a", 0.314, 0.4417, 0.7235]], "relaxed_in": "r²SCAN", "starting_structure": "a measured one from the Crystallography Open Database"}, "values": {"lines_allowed_by_symmetry": 51, "strongest_line_cm-1": 1006, "strongest_line_percent_of_area": 15, "strongest_line_efficiency_1e-9_per_cm_per_sr": 110, "total_efficiency_1e-9_per_cm_per_sr": 760, "lines": [{"frequency_cm-1": 37, "symmetry": "A″", "area_percent_of_strongest": null, "kinetic_energy_and_motion": "N 49%, O 40%; turns CO₂N₅ groups"}, {"frequency_cm-1": 49, "symmetry": "A′", "area_percent_of_strongest": null, "kinetic_energy_and_motion": "Rb 69%, N 16%"}, {"frequency_cm-1": 68, "symmetry": "A′", "area_percent_of_strongest": 17, "kinetic_energy_and_motion": "N 37%, Rb 35%, O 26%"}, {"frequency_cm-1": 68, "symmetry": "A″", "area_percent_of_strongest": 6, "kinetic_energy_and_motion": "Rb 65%, N 20%"}, {"frequency_cm-1": 76, "symmetry": "A′", "area_percent_of_strongest": 12, "kinetic_energy_and_motion": "N 48%, Rb 36%"}, {"frequency_cm-1": 77, "symmetry": "A″", "area_percent_of_strongest": 6, "kinetic_energy_and_motion": "Rb 52%, N 41%"}, {"frequency_cm-1": 86, "symmetry": "A″", "area_percent_of_strongest": 16, "kinetic_energy_and_motion": "Rb 65%, N 18%"}, {"frequency_cm-1": 87, "symmetry": "A′", "area_percent_of_strongest": 39, "kinetic_energy_and_motion": "N 67%, O 24%; shifts CO₂N₅ groups"}, {"frequency_cm-1": 94, "symmetry": "A″", "area_percent_of_strongest": 4, "kinetic_energy_and_motion": "N 48%, O 33%; shifts CO₂N₅ groups"}, {"frequency_cm-1": 97, "symmetry": "A″", "area_percent_of_strongest": 1, "kinetic_energy_and_motion": "Rb 34%, O 31%, N 29%; shifts CO₂N₅ groups"}, {"frequency_cm-1": 106, "symmetry": "A′", "area_percent_of_strongest": 10, "kinetic_energy_and_motion": "Rb 43%, O 32%, N 21%"}, {"frequency_cm-1": 111, "symmetry": "A′", "area_percent_of_strongest": 25, "kinetic_energy_and_motion": "O 39%, N 36%, Rb 22%"}, {"frequency_cm-1": 118, "symmetry": "A″", "area_percent_of_strongest": 21, "kinetic_energy_and_motion": "N 58%, O 26%; turns CO₂N₅ groups"}, {"frequency_cm-1": 131, "symmetry": "A″", "area_percent_of_strongest": 2, "kinetic_energy_and_motion": "N 64%, O 32%; bends CO₂N₅ groups"}, {"frequency_cm-1": 135, "symmetry": "A′", "area_percent_of_strongest": 43, "kinetic_energy_and_motion": "N 86%; bends CO₂N₅ groups"}, {"frequency_cm-1": 147, "symmetry": "A′", "area_percent_of_strongest": 76, "kinetic_energy_and_motion": "O 76%, N 21%; turns CO₂N₅ groups"}, {"frequency_cm-1": 160, "symmetry": "A″", "area_percent_of_strongest": 19, "kinetic_energy_and_motion": "O 59%, N 39%; turns CO₂N₅ groups"}, {"frequency_cm-1": 240, "symmetry": "A″", "area_percent_of_strongest": "<1", "kinetic_energy_and_motion": "N 47%, C 39%; bends CO₂N₅ groups"}, {"frequency_cm-1": 249, "symmetry": "A′", "area_percent_of_strongest": 5, "kinetic_energy_and_motion": "N 46%, C 38%, O 16%; bends CO₂N₅ groups"}, {"frequency_cm-1": 270, "symmetry": "A″", "area_percent_of_strongest": 1, "kinetic_energy_and_motion": "O 50%, N 39%; bends CO₂N₅ groups"}, {"frequency_cm-1": 273, "symmetry": "A′", "area_percent_of_strongest": "<1", "kinetic_energy_and_motion": "O 49%, N 39%; bends CO₂N₅ groups"}, {"frequency_cm-1": 468, "symmetry": "A′", "area_percent_of_strongest": 6, "kinetic_energy_and_motion": "O 53%, N 46%; bends CO₂N₅ groups"}, {"frequency_cm-1": 469, "symmetry": "A″", "area_percent_of_strongest": 2, "kinetic_energy_and_motion": "O 53%, N 45%; bends CO₂N₅ groups"}, {"frequency_cm-1": 554, "symmetry": "A′", "area_percent_of_strongest": 4, "kinetic_energy_and_motion": "O 47%, N 46%; bends CO₂N₅ groups"}, {"frequency_cm-1": 554, "symmetry": "A″", "area_percent_of_strongest": 2, "kinetic_energy_and_motion": "O 47%, N 46%; bends CO₂N₅ groups"}, {"frequency_cm-1": 682, "symmetry": "A′", "area_percent_of_strongest": "<1", "kinetic_energy_and_motion": "N 79%; bends CO₂N₅ groups"}, {"frequency_cm-1": 686, "symmetry": "A″", "area_percent_of_strongest": "<1", "kinetic_energy_and_motion": "N 79%, C 15%; bends CO₂N₅ groups"}, {"frequency_cm-1": 750, "symmetry": "A″", "area_percent_of_strongest": "<1", "kinetic_energy_and_motion": "N 100%; bends CO₂N₅ groups"}, {"frequency_cm-1": 750, "symmetry": "A′", "area_percent_of_strongest": "<1", "kinetic_energy_and_motion": "N 100%; bends CO₂N₅ groups"}, {"frequency_cm-1": 786, "symmetry": "A′", "area_percent_of_strongest": "<1", "kinetic_energy_and_motion": "N 55%, C 36%; bends CO₂N₅ groups"}, {"frequency_cm-1": 787, "symmetry": "A″", "area_percent_of_strongest": "<1", "kinetic_energy_and_motion": "N 56%, C 36%; bends CO₂N₅ groups"}, {"frequency_cm-1": 854, "symmetry": "A′", "area_percent_of_strongest": 11, "kinetic_energy_and_motion": "O 65%, N 32%; bends CO₂N₅ groups"}, {"frequency_cm-1": 858, "symmetry": "A″", "area_percent_of_strongest": 2, "kinetic_energy_and_motion": "O 66%, N 30%; bends CO₂N₅ groups"}, {"frequency_cm-1": 1006, "symmetry": "A′", "area_percent_of_strongest": 100, "kinetic_energy_and_motion": "N 97%; stretches N–N antisymmetrically"}, {"frequency_cm-1": 1008, "symmetry": "A″", "area_percent_of_strongest": 49, "kinetic_energy_and_motion": "N 98%; stretches N–N antisymmetrically"}, {"frequency_cm-1": 1055, "symmetry": "A′", "area_percent_of_strongest": "<1", "kinetic_energy_and_motion": "N 94%; bends CO₂N₅ groups"}, {"frequency_cm-1": 1055, "symmetry": "A″", "area_percent_of_strongest": "<1", "kinetic_energy_and_motion": "N 94%; bends CO₂N₅ groups"}, {"frequency_cm-1": 1069, "symmetry": "A′", "area_percent_of_strongest": 17, "kinetic_energy_and_motion": "N 86%; stretches C–N symmetrically"}, {"frequency_cm-1": 1069, "symmetry": "A″", "area_percent_of_strongest": 5, "kinetic_energy_and_motion": "N 87%; stretches C–N symmetrically"}, {"frequency_cm-1": 1202, "symmetry": "A′", "area_percent_of_strongest": 4, "kinetic_energy_and_motion": "N 95%; stretches N–N symmetrically"}, {"frequency_cm-1": 1205, "symmetry": "A″", "area_percent_of_strongest": 2, "kinetic_energy_and_motion": "N 97%; stretches N–N"}, {"frequency_cm-1": 1206, "symmetry": "A″", "area_percent_of_strongest": 2, "kinetic_energy_and_motion": "N 98%; stretches N–N"}, {"frequency_cm-1": 1206, "symmetry": "A′", "area_percent_of_strongest": 2, "kinetic_energy_and_motion": "N 99%; stretches N–N"}, {"frequency_cm-1": 1346, "symmetry": "A′", "area_percent_of_strongest": 5, "kinetic_energy_and_motion": "N 38%, O 34%, C 27%"}, {"frequency_cm-1": 1350, "symmetry": "A″", "area_percent_of_strongest": 2, "kinetic_energy_and_motion": "N 36%, O 32%, C 32%"}, {"frequency_cm-1": 1418, "symmetry": "A′", "area_percent_of_strongest": 99, "kinetic_energy_and_motion": "C 48%, N 44%; stretches C–N antisymmetrically"}, {"frequency_cm-1": 1423, "symmetry": "A″", "area_percent_of_strongest": 45, "kinetic_energy_and_motion": "N 46%, C 44%; stretches C–N antisymmetrically"}, {"frequency_cm-1": 1448, "symmetry": "A′", "area_percent_of_strongest": 1, "kinetic_energy_and_motion": "C 59%, N 35%; stretches C–N antisymmetrically"}, {"frequency_cm-1": 1449, "symmetry": "A″", "area_percent_of_strongest": 1, "kinetic_energy_and_motion": "C 58%, N 36%; stretches C–N antisymmetrically"}, {"frequency_cm-1": 1546, "symmetry": "A″", "area_percent_of_strongest": 3, "kinetic_energy_and_motion": "N 66%, O 28%; stretches N–O antisymmetrically"}, {"frequency_cm-1": 1551, "symmetry": "A′", "area_percent_of_strongest": 3, "kinetic_energy_and_motion": "N 67%, O 28%; stretches N–O antisymmetrically"}], "optical_modes_by_where_symmetry_allows_them": {"Raman and infrared": "25A′ + 26A″"}, "mean_electronic_permittivity": 2.42}, "ground_state": {"method": "r²SCAN", "program": "dft", "energy_above_hull_meV_per_atom": 626, "magnetic_order": "none"}, "notes_on_the_results": {"notes": ["Its lines under 50 cm⁻¹ aren't counted among the strongest, in the shares or in the efficiencies. They lie close to the laser's own line, and their areas go nearly as the inverse square of an unsure frequency. As calculated, and in percent of the strongest line above 50 cm⁻¹, those areas are 84 at 37 and 50 at 49 cm⁻¹.", "The line at 1418 cm⁻¹ is 99% as strong as the strongest, so a small error could make them change places.", "A spectrum might not resolve the strongest and the line at 1007.8 cm⁻¹. As one line, they would have an efficiency of 168 × 10⁻⁹ per cm and steradian, but only vibrations that symmetry makes equal count as one line here.", "In the vibration at 1006 cm⁻¹, with the largest move of an atom taken as 0.1 Å, the first-order changes of length include +0.02 Å for N–O (1.22 to 1.23 Å long), −0.10 to +0.19 Å for N–N (1.32 to 1.33 Å long), −0.04 to +0.03 Å for C–N (1.33 to 1.42 Å long) and −0.08 to +0.08 Å for Rb–N (3.08 to 3.60 Å long, and changing most at 3.50).", "For the three strongest lines above 50 cm⁻¹, the sites with at least 15% of the kinetic energy are: N3 (41%) and N1 (41%) in the A′ line at 1006 cm⁻¹; C (48%) and N4 (32%) in the A′ line at 1418 cm⁻¹; O1 (68%) in the A′ line at 147 cm⁻¹. An element's sites are numbered in the structure's order.", "Polar modes are given at their transverse frequencies, with only the Raman area that is scattered within about 15 cm⁻¹ of those. Their longitudinal and oblique waves scatter at other frequencies, up to 1569 cm⁻¹, and are left out of the lines, the total and the shares."]}, "run_times": {"this_property": ["r²SCAN DFPT Γ-point phonons, permittivity and Born charges with their ground state (18 atoms, 30 k-points, further k-points of its own for the field's response): 22 s on 16 vCPUs (AMD EPYC).", "r²SCAN DFPT Raman tensors and χ⁽²⁾ with their ground state (18 atoms, 18 k-points, 48-point k-mesh for the density and further k-points of its own for the field's response): 63 s on 16 vCPUs (AMD EPYC).", "Together these used 23 vCPU-minutes."]}}